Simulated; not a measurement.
{"formula": "ScCrTaO6", "space_group": "P4_2nm", "property": "Bader charges", "method": {"name": "r²SCAN+U (U = 1 eV on Cr), with Bader's analysis of the density", "program": "our DFT code", "known_error": "In our tests on over 100 crystals, our DFT code's and VASP's mean charges of an element differed by 0.01 e in the median, and by about 0.3 e at most, in perchlorates, where our DFT code's match a calculation with all the electrons."}, "notes": ["A Bader charge is not an oxidation state: in a salt it's usually smaller, and in an alloy it also counts how the atoms share the space.", "Our own script averages the atoms' charges, and gives any maximum of the density on a bond between two like atoms of a non-metal or metalloid to those atoms.", "The values leave out spin–orbit coupling.", "The remaining notes are on the crystal's structure and ground state.", "r²SCAN+U can choose the wrong magnetic order, or give one to a crystal that really has none."], "structure": {"cell": {"a": 4.648, "c": 9.184}, "sites": [["Sc", "2a", 0, 0, 0], ["Cr", "2a", 0, 0, 0.3294], ["Ta", "2a", 0, 0, 0.662], ["O", "4c", 0.1865, 0.1865, 0.4927], ["O", "4c", 0.2002, 0.2002, 0.1752], ["O", "4c", 0.2104, 0.2104, 0.8201]], "relaxed_in": "r²SCAN+U (U = 1 eV on Cr)", "starting_structure": "a calculated one from the Alexandria database"}, "values": {"mean_charges_e": {"Sc": 2.14, "Cr": 2.13, "Ta": 3.04, "O": -1.22}, "mean_basin_volumes_Å3": {"Sc": 8.3, "Cr": 6.9, "Ta": 9.0, "O": 12.5}}, "ground_state": {"method": "r²SCAN+U", "program": "our DFT code", "energy_above_hull_meV_per_atom": 84, "magnetic_order": "ferromagnetic"}, "notes_on_the_results": {"notes": ["The remaining notes are on the crystal's structure and ground state.", "In our tests on oxides of tetravalent or pentavalent Cr, so narrow a gap in r²SCAN with a U was typically a quarter of HSE06's. So it may be several times too narrow, though the only one that we could set against measurement was too wide."]}, "run_times": {"this_property": ["Our DFT code, r²SCAN+U single point with Bader charges (18 atoms, 196 k-points, spin-polarised): 73 s on 4 vCPUs (AMD EPYC)."]}}